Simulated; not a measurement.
{"material": "amorphous Ge₁₈Te₆₆Se₁₆", "nominal_atomic_percent": {"Ge": 18.0, "Se": 16.0, "Te": 66.0}, "how_its_cells_were_made": "A learned potential (a NEP) cooled 6 melts of about 100 atoms (starting temperature 1200 K) at 0.7 K/ps, under 0.3 GPa, and another, PET-MAD, annealed them. VASP, in r²SCAN+rVV10 without spin, then relaxed each glass's atoms and volume at 0 K. The melts were cooled under a load, which was chosen to bring six trial glasses near their measured densities. So fast a quench leaves more disorder than a real glass has, and the composition may really crystallise or unmix.", "cell": "Number 6 of 6. One cell's values scatter about the glass's.", "atoms_in_the_cell": {"Ge": 18, "Se": 16, "Te": 66}, "structure": {"method": "A learned potential's quench, last relaxed in r²SCAN+rVV10 by our DFT code.", "cubic_cell_side_angstrom": 15.258, "positions_angstrom": {"Ge": [[9.86, 0.23, 12.2], [2.5, 10.93, 13.02], [4.55, 11.05, 10.0], [4.95, 0.44, 0.47], [8.68, 2.52, 6.39], [12.8, 12.71, 6.94], [8.63, 6.15, 6.88], [7.05, 9.39, 7.48], [4.42, 3.98, 1.46], [6.42, 0.6, 12.44], [10.61, 4.43, 3.99], [4.0, 7.37, 2.63], [14.77, 6.73, 9.12], [6.0, 6.16, 14.23], [4.57, 9.87, 4.87], [14.62, 4.12, 11.62], [12.43, 14.81, 13.94], [0.67, 4.64, 0.74]], "Se": [[0.71, 6.0, 11.1], [8.86, 8.02, 8.38], [3.52, 13.19, 10.15], [15.22, 2.05, 10.59], [8.91, 14.66, 10.22], [4.8, 1.82, 13.72], [10.45, 13.55, 13.51], [8.35, 1.63, 13.33], [4.46, 1.8, 2.37], [2.55, 8.78, 3.81], [3.59, 5.15, 3.34], [2.88, 4.58, 14.9], [13.17, 14.22, 8.76], [12.08, 1.15, 12.18], [8.14, 10.02, 5.4], [8.38, 3.69, 4.32]], "Te": [[13.8, 10.94, 13.0], [14.26, 3.61, 14.2], [10.79, 10.65, 14.85], [11.2, 2.18, 6.96], [5.19, 5.13, 11.98], [12.5, 0.52, 1.09], [14.49, 13.98, 3.79], [2.92, 9.71, 8.58], [1.93, 4.77, 6.51], [1.91, 10.51, 0.27], [0.89, 7.27, 6.96], [0.64, 10.37, 11.2], [6.68, 0.83, 9.85], [3.64, 13.75, 4.16], [1.05, 1.06, 14.86], [13.96, 11.71, 2.32], [8.0, 4.05, 8.39], [8.44, 0.63, 2.69], [13.92, 9.84, 4.62], [15.07, 1.09, 6.47], [6.92, 6.69, 10.43], [9.82, 9.93, 11.5], [13.47, 8.96, 9.48], [3.25, 11.87, 6.37], [11.03, 7.84, 2.43], [15.24, 6.82, 1.93], [12.17, 4.38, 10.64], [2.21, 1.79, 11.75], [6.84, 4.5, 0.77], [4.78, 9.83, 12.31], [11.13, 11.52, 2.19], [15.09, 11.52, 6.39], [2.44, 1.36, 5.58], [6.46, 6.24, 5.43], [5.82, 9.57, 0.32], [10.2, 2.0, 0.94], [9.27, 13.69, 6.8], [12.01, 2.26, 4.37], [13.29, 4.83, 8.18], [14.78, 8.8, 15.2], [15.02, 3.95, 4.9], [3.86, 2.35, 9.49], [11.71, 8.0, 14.97], [6.46, 8.22, 2.89], [4.95, 7.74, 7.34], [2.77, 14.23, 0.53], [7.85, 7.95, 14.03], [7.21, 0.44, 6.05], [6.92, 11.47, 9.01], [11.73, 13.94, 4.9], [3.86, 7.51, 15.13], [14.7, 13.44, 13.95], [0.55, 2.65, 2.46], [6.09, 13.28, 13.09], [3.55, 0.14, 7.78], [9.04, 5.97, 12.16], [5.12, 11.73, 2.92], [10.83, 5.15, 1.53], [7.37, 12.37, 4.81], [0.52, 14.36, 8.44], [3.33, 13.59, 12.76], [11.38, 7.53, 11.07], [10.75, 11.17, 7.66], [10.86, 6.54, 5.51], [7.17, 14.31, 0.87], [11.46, 11.77, 10.31]]}}, "density": {"method": "The volume that VASP's r²SCAN+rVV10 gave after the learned potential's quench.", "known_error": "It was about 4% under the measured density in 32 chalcogenide glasses and films.", "g_per_cm3": 5.14}, "thermal_conductivity": {"method": "Calculated by the harmonic theory of Allen and Feldman, in r²SCAN+rVV10 without spin, by our plane-wave PAW DFT code. That relaxed the cell's atoms again at its volume, to 0.003 eV/Å, and found its force constants by perturbation theory, at 300 eV and Γ. They were interpolated to 4×4×4 wavevectors, with the long-ranged forces of the Born charges. A mode's diffusivity sums its couplings to the others by the heat flux, and we gave that sum's delta function a Gaussian's standard deviation of 0.29 meV, which is four spacings of the lower half of the modes. The modes have Bose–Einstein statistics, and the structure is frozen at every temperature. Anharmonicity, the long free paths of sound waves, any electrons' heat and a film's interfaces are left out.", "known_error": "It usually reads low, and it failed its check on changes. For about 35 chalcogenide glasses and films at room temperature, it gave a median of about 0.75 of the measured value, and 0.6 to 1.15 for eight in ten. Most bulk selenides read about 0.7, as did Ge₂Sb₂Te₅, the best-measured film, while one laboratory's films and two Te-rich glasses mostly read high. It followed the changes among bulk Ge–Ga–Se glasses, but among like tellurides it did worse than assuming none. Other temperatures are unchecked, and many such glasses soften or crystallise below 600 K.", "at_300_k_w_per_m_k": 0.125, "along_x_y_and_z_at_300_k_w_per_m_k": [0.114, 0.125, 0.138], "by_temperature_w_per_m_k": {"100 K": 0.119, "150 K": 0.123, "200 K": 0.124, "250 K": 0.125, "300 K": 0.125, "400 K": 0.126, "500 K": 0.126, "600 K": 0.126}}, "dielectric_response": {"method": "Perturbation theory in r²SCAN+rVV10 by our DFT code, on one shifted k-point, with the ions' part from the harmonic modes at Γ. One soft mode can dominate that part in a cell.", "known_error": "These weren't checked against measurements, and defect levels in a quenched cell's gap can inflate them. In 99 chalcogenide cells the electronic constant was a median 6% above that of a method in VASP, and the static one 9%. In this cell, the program warned that the k-points may be too few for this response.", "electronic_dielectric_constant": 14.4, "static_dielectric_constant": 31.5, "mean_born_charges_e": {"Ge": 2.36, "Se": -1.67, "Te": -0.24}}, "run_times": ["r²SCAN+rVV10 relaxation, perturbation theory with a field and Allen–Feldman sums in our DFT code (100 atoms): 3,410 s on 16 vCPUs (AMD EPYC)."]}